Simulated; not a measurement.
{"formula": "BaAuSeF", "space_group": "Cmme", "property": "lattice thermal conductivity", "of": {"temperature_K": 300}, "method": {"name": "the phonons' Boltzmann equation with three-phonon, four-phonon and isotope scattering, and wave-like tunnelling between branches, on forces from r²SCAN", "program": "The DFT code, phono3py 4.13 and FourPhonon 1.3, with our own scripts for the force constants", "known_error": "In our test of r²SCAN near 300 K on 7 crystals with such strongly damped phonons, it was typically a factor of 1.4 from the measured value, and mostly too low."}, "notes": ["The crystal is taken as perfectly ordered, and any mixing of its elements on one kind of site, as in a solid solution, would usually lower the conductivity, and greatly if their masses differ widely.", "The conductivity is a mean over directions, for the perfect lattice as it is at 0 K, whether or not that survives to this temperature.", "The force constants were fitted to the forces in 140 randomly displaced supercells, with Born charges found by perturbation theory with r²SCAN.", "The strongest bonds set the cubic forces' share, which says little of a loosely held atom.", "The carriers' medians are weighted by the heat that each mode carries, and that of the free path needn't be the product of the other two. These medians follow whichever modes still carry the heat, so more scattering can raise them.", "Branches are counted from the lowest at each wavevector.", "The phonons' mesh has 1,386 wavevectors, and a listed mode's share of the heat is that of all its equivalent wavevectors together. The modes nearest Γ also stand for the longer waves that the mesh misses, so their shares, and those of the lowest frequencies, depend on the mesh. The four-phonon rates are sampled at random, so the lifetime and share of a mode that is scattered mostly that way can be far off.", "Tunnelling between branches is in the conductivity, and is left out of the shares of the heat and of the medians.", "Wavevectors q are in the reciprocal axes of the conventional cell.", "The values leave out spin–orbit coupling.", "The remaining notes are on the crystal's structure and ground state.", "In our tests on compounds of Rh, Ir, Pd, Pt or Au with oxygen or a halogen, the gap in r²SCAN was typically 30 to 50% narrower than HSE06's, which may itself be too wide.", "With spin–orbit coupling a gap in r²SCAN is usually too narrow, so it needn't be nearer the real one than the gap without."], "caution": "Some of these results are doubtful; see the notes after them.", "values": {"conductivity_W_per_m_K": 1.4, "conductivity_by_axis_W_per_m_K": {"a": 1.5, "b": 1.5, "c": 1.1}, "isotopically_pure_conductivity_W_per_m_K": 1.4, "conductivity_in_100_nm_grains_W_per_m_K": 1.0, "conductivity_by_axis_within_one_100_nm_grain_W_per_m_K": {"a": 1.2, "b": 1.2, "c": 0.73}, "frequency_below_which_heat_is_carried_in_100_nm_grains_cm-1": {"50%": 46, "90%": 187}, "percent_of_heat_by_the_lowest_three_branches_in_100_nm_grains": 48, "lattice_thermal_diffusivity_mm2_per_s": 0.83, "isochoric_heat_capacity_MJ_per_m3_K": 1.68, "heat_carriers": {"median_free_path_nm": 17, "median_speed_km_per_s": 1.4, "median_lifetime_ps": 12, "percent_of_heat_capacity_that_carries_half_the_heat": 1.1}, "frequency_below_which_heat_is_carried_cm-1": {"50%": 27, "90%": 111}, "percent_of_heat_by_frequency_cm-1": {"0 to 25": 46, "25 to 50": 18, "50 to 75": 17, "75 to 100": 7, "100 to 125": 3, "125 to 150": 1, "150 to 175": 0, "175 to 200": 2, "200 to 225": 2, "over 225": 4}, "percent_of_heat_by_branch": {"1": 25, "2": 20, "3": 16, "4": 1, "5": 2, "6": 5, "7 to 24": 31}, "modes_that_carry_the_most_heat": [{"branch": 3, "at": "q = (0, 0, 1/7)", "equivalent_wavevectors": 2, "frequency_cm-1": 15, "speed_km_per_s": 2.9, "lifetime_ps": 110, "percent_of_heat": 3.9}, {"branch": 2, "at": "q = (1/11, 0, 0)", "equivalent_wavevectors": 2, "frequency_cm-1": 8, "speed_km_per_s": 1.7, "lifetime_ps": 300, "percent_of_heat": 3.5}, {"branch": 1, "at": "q = (0, 1/9, 0)", "equivalent_wavevectors": 2, "frequency_cm-1": 10, "speed_km_per_s": 1.6, "lifetime_ps": 220, "percent_of_heat": 3.1}, {"branch": 3, "at": "q = (1/11, 0, 1/7)", "equivalent_wavevectors": 4, "frequency_cm-1": 20, "speed_km_per_s": 2.6, "lifetime_ps": 44, "percent_of_heat": 2.2}, {"branch": 2, "at": "q = (0, 1/9, 1/7)", "equivalent_wavevectors": 4, "frequency_cm-1": 12, "speed_km_per_s": 1.5, "lifetime_ps": 84, "percent_of_heat": 1.6}, {"branch": 3, "at": "q = (1/11, 1/9, 0)", "equivalent_wavevectors": 4, "frequency_cm-1": 22, "speed_km_per_s": 2.5, "lifetime_ps": 32, "percent_of_heat": 1.6}, {"branch": 1, "at": "q = (0, 0, 1/7)", "equivalent_wavevectors": 2, "frequency_cm-1": 7, "speed_km_per_s": 1.3, "lifetime_ps": 180, "percent_of_heat": 1.5}, {"branch": 1, "at": "q = (1/11, 1/9, 1/7)", "equivalent_wavevectors": 8, "frequency_cm-1": 11, "speed_km_per_s": 1.3, "lifetime_ps": 58, "percent_of_heat": 1.3}], "heat_capacity_weighted_anharmonic_linewidth_percent_of_frequency": 6.1, "that_linewidth_without_four_phonon_scattering_percent": 2.2, "cubic_forces_at_classical_thermal_displacements_percent_of_harmonic": 25, "four_phonon_percent_of_heat_carrying_phonons_scattering": 20, "tunnelling_percent_of_conductivity": 8}, "structure": {"cell": {"a": 6.34, "b": 6.42, "c": 9.298}, "sites": [["Ba", "4g", 0, 0.25, 0.3456], ["Au", "4c", 0, 0, 0], ["Se", "4g", 0, 0.25, 0.7991], ["F", "4b", 0.25, 0, 0.5]], "relaxed_in": "r²SCAN", "starting_structure": "a guess, made by putting other elements into another crystal's structure, and relaxing or resizing it with learned potentials"}, "ground_state": {"method": "r²SCAN", "program": "dft", "energy_above_hull_meV_per_atom": 0, "magnetic_order": "none"}, "notes_on_the_results": {"notes": ["The conductivity would be 52% higher without four-phonon scattering, and 1% lower in the relaxation-time approximation. The rise without four-phonon scattering is more than those collisions' share suggests, partly since it rests on modes with little other scattering, which are sampled coarsely.", "Our own correction for the longest sound waves, which phono3py's mesh samples poorly, gives 11% of the conductivity.", "The grains' walls are taken to scatter every phonon. The conductivity in grains includes 0.12 W/(m K) of tunnelling, which was calculated again with the walls' scattering added to the modes' widths. The values by axis within one grain include tunnelling.", "Tunnelling isn't calculated again for the mean values without four-phonon scattering and with one isotope of each element, but is held at 0.11 W/(m K).", "By the fitted force constants, the lowest optical mode at Γ is 41 cm⁻¹, moving the atoms mostly along a, with 51% of its kinetic energy on Au and 41% on Ba; and the lowest mode of the waves that double the cell, at q = (0, 0, 1/2), is 23 cm⁻¹, moving the atoms mostly along a, with 66% of its kinetic energy on Ba and 26% on Se. Under 40 cm⁻¹ the fit can be off by tens of cm⁻¹, and can hide a weak instability. A mode can be low because its atoms are heavy, so these shares needn't show which atom is held most loosely.", "At 300 K its phonons are strongly damped. Heat then also shifts their frequencies, which is left out, and can change the value by a third or more.", "A separate calculation of its harmonic spectrum, by frozen waves, found no imaginary mode at its own wavevectors."]}, "run_times": {"this_property": ["Drawing of randomly displaced supercells: 1 s on 4 vCPUs (AMD EPYC).", "r²SCAN single point, 72 runs: from 8 s (32 atoms, 12 k-points) to 28 s (40 atoms, 3×3×3 k-mesh) on 16 vCPUs (AMD EPYC), summing to 14 min.", "r²SCAN single point, 72 runs: from 18 s (24 atoms, 12 k-points) to 31 s (40 atoms, 6 k-points) on 4 vCPUs (AMD EPYC), summing to 29 min.", "r²SCAN DFPT permittivity and Born charges with their ground state (8 atoms, 72 k-points, further k-points of its own for the field's response): 39 s on 16 vCPUs (AMD EPYC).", "phono3py and FourPhonon, phonon Boltzmann transport with three-phonon scattering and randomly sampled four-phonon processes, after a fit of force constants to given forces (8 atoms, 1,386 three-phonon q-points): 3.2 min on 16 vCPUs (Intel Xeon).", "Together these used 6.7 vCPU-hours."]}}